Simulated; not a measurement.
{"step": "Ir(CH3C(O)CC(CH3)O)(CO)2* → Ir(CO)2* + CH3C(O)CC(CH3)O*", "face": "Ir(111)", "about": "Part of a network of reactions for the thermal atomic layer deposition of Ir on itself. The slab was cut from the crystal at rev-vdW-DF2's lattice (a = 3.859 Å), and is 11.1 Å thick, with its lowest 67% of atoms held. In rev-vdW-DF2's tests of this slab with Cl, CO and an adatom, a finer k-mesh than the energies' moved an energy of adsorption by up to 0.02 eV (1.0%), a wider cell (where the site was the same) by 0.05 eV (2.3%), and more held layers by 0.06 eV (2.9%), where the percentages are of those energies' mean size.", "method": "Plane-wave PAW DFT in our DFT code. rev-vdW-DF2 made the structures and vibrations, from starts that learned potentials proposed, and r²SCAN+rVV10, optB88-vdW and RPBE are single points on those structures. optB88-vdW is close kin to rev-vdW-DF2, so their agreement shows little, and RPBE has no dispersion, so it binds large fragments too weakly. A star marks what is adsorbed. Each fragment is alone in its cell on a clean face, where a film that grows is crowded and rough. Energies are electronic, with no zero-point energy unless they say so. The slab is Ir150, with its lowest 100 atoms held, in a cell of 1.61 nm² by 30 Å, with a dipole correction. Its k-mesh is 2×2 shifted for structures and 3×3 shifted for energies, which are extrapolated from a Gaussian smearing of 0.2 eV. Each energy had a search for lower electronic states. rev-vdW-DF2's also tested for a magnet, and the other methods have spin only where it found one. Wavenumbers are with the slab held still, so by the reduced mass the stretch of a bond to one of its atoms is too low, by up to about half where that atom is much the lighter. Reactants and products are each at their lowest found, and apart, from runs that aren't among those timed here. Atoms count as bonded within 1.22 times the sum of their covalent radii plus 0.1 Å, and hollows of different stacking aren't told apart.", "search": "The learned potential PET-MAD began 32 scans, and refined the lowest, which it also tried at 24 other places. Another learned potential climbed from 32 copies of the lowest tops. DFT tried 4 of the lowest paths, and a lower one may exist. Moves between sites and conformers are taken to be faster than the step. One calculator jumped between all these structures, which is the likely cause of any warning on its trajectory's energy.", "known_errors": ["Against 15 barriers of small molecules on Ru, Rh, Ir and NiAl, derived from measurements (three are those of functionals that match molecular beams, one of them RPBE), the mean absolute error was 0.41 eV (46% of the mean size) in rev-vdW-DF2, 0.50 (55%) in r²SCAN+rVV10, 0.35 (39%) in optB88-vdW and 0.16 (18%) in RPBE. On average rev-vdW-DF2 put the 7 from the gas 0.56 eV (77%) too low, the 5 splittings on the surface 0.29 eV (31%) too low and the 3 recombinations 0.28 eV (22%) too high. In rev-vdW-DF2, 29 differences between them of over 0.2 eV (0.87 on average) were 58% off, and 86% had the right sign. So rev-vdW-DF2 missed our pass mark (0.2 eV and 25%, with differences under 50% off and 85% right in sign). RPBE met it. Trends between faces are barely tested. No measured case had a halogen, a precursor or a large ligand, or was on Mo or a silicide.", "In all 26 whole reactions that were checked against tabulated enthalpies (of metal halides, carbonyls and RuO₄), all four methods put the way from the gaseous precursor to the film too far uphill, by a mean 1.6 to 1.9 eV a molecule (47% to 57% of the mean size). Their spread doesn't show this error, and how it's shared among the steps is unknown.", "A random 162 steps were searched again on PET-MAD alone, about three times as hard and from another seed. In rev-vdW-DF2 its top was over 0.1 eV lower (about 14% of a typical barrier) in 24, and that much higher in 11. Only 10 of the lower ones were converged saddles that lead to the products, and those were at most 0.5 eV lower.", "As a test of the program alone, VASP made r²SCAN+rVV10 single points on the same structures for 1099 steps of smaller fragments without spin. Its barriers differed from our DFT code's by a mean 0.004 eV (0.6% of their mean size), and by at most 0.03."], "outcome": "The top is a saddle that was converged on DFT's forces, with a negative curvature along its mode. DFT relaxations from its two sides gave the structures before and after it. Those could stop at 0.05 eV/Å, so either may be a shelf and no true minimum.", "top_above_the_reactants_eV": {"rev-vdW-DF2": 0.43, "r²SCAN+rVV10": 0.46, "optB88-vdW": 0.34, "RPBE": 0.17, "range": "0.29 eV, 83% of their mean size (0.12 eV without RPBE)"}, "reaction_energy_eV": {"rev-vdW-DF2": 0.18, "r²SCAN+rVV10": 0.18, "optB88-vdW": 0.09, "RPBE": -0.28, "range": "0.46 eV, 252% of their mean size (0.09 eV without RPBE)", "signs": "differ, but only by RPBE's"}, "rates": {"about": "By transition-state theory, at kT/h over the highest in free energy of the top and the two sides, with no tunnelling, diffusion or count of equivalent paths. Where two fragments meet, a constant is per site, and is to be multiplied by both coverages. The adsorbate's atoms vibrate harmonically on a rigid slab, with imaginary modes and those under 50 cm⁻¹ raised to that, which understates the entropy of what is loosely bound.", "°C": [200, 300, 400], "forward": {"rev-vdW-DF2_zero_point_change_to_the_top_eV": 0.02, "rev-vdW-DF2_prefactor_over_the_top_at_300_°C_per_s": "3.8e+13", "log10_rate_constant_per_s": {"rev-vdW-DF2": [8.7, 9.6, 10.2], "r²SCAN+rVV10": [8.4, 9.3, 10.0], "optB88-vdW": [9.6, 10.4, 10.9], "RPBE": [11.5, 11.9, 12.2], "range": [3.1, 2.6, 2.2], "range_without_RPBE": [1.2, 1.1, 0.9]}}, "backward": {"rev-vdW-DF2_zero_point_change_to_the_top_eV": 0.01, "rev-vdW-DF2_prefactor_over_the_top_at_300_°C_per_s": "6.5e+11", "log10_rate_constant_per_s": {"rev-vdW-DF2": [9.1, 9.6, 9.9], "r²SCAN+rVV10": [8.8, 9.3, 9.7], "optB88-vdW": [9.1, 9.6, 9.9], "RPBE": [7.0, 7.8, 8.4], "range": [2.1, 1.8, 1.5], "range_without_RPBE": [0.3, 0.3, 0.2]}}}, "in_rev-vdW-DF2": {"apart": {"Ir(CH3C(O)CC(CH3)O)(CO)2*": "Ir to 3 Ir; C to 1 Ir (×2); C to 2 Ir; O to 1 Ir", "Ir(CO)2*": "Ir to 3 Ir", "CH3C(O)CC(CH3)O*": "O to 1 Ir (×2); C to 2 Ir"}, "along_the_path": {"before": {"eV_against_the_top_on_the_structures_mesh": -0.08, "parting_Ir1–C8_Å": 2.25, "bonded": "Ir to 3 Ir; O to 1 Ir (×2); C to 1 Ir"}, "top": {"eV_against_the_top_on_the_structures_mesh": 0.0, "parting_Ir1–C8_Å": 2.6, "bonded": "Ir to 3 Ir; O to 1 Ir (×2); C to 1 Ir"}, "after": {"eV_against_the_top_on_the_structures_mesh": -0.17, "parting_Ir1–C8_Å": 3.27, "bonded": "Ir to 3 Ir; O to 1 Ir (×2); C to 2 Ir"}}, "at_the_top": {"bonds_to_the_slab_Å": {"Ir1–Ir(s)": [2.63, 2.67, 2.71], "O7–Ir(s)": [2.05], "C8–Ir(s)": [2.11], "O14–Ir(s)": [2.04]}, "own_bonds_Å": {"C2–C6": 1.5, "C6–O7": 1.28, "C6–C8": 1.45, "C8–C9": 1.46, "C9–C10": 1.51, "C9–O14": 1.28, "Ir1–C15": 1.88, "C15–O16": 1.16, "Ir1–C17": 1.86, "C17–O18": 1.16}, "bader_charge_e": -0.45, "bader_charges_e": {"Ir1": 0.39, "C2": 0.02, "C6": 0.76, "O7": -1.04, "C8": -0.23, "C9": 0.72, "C10": 0.03, "O14": -1.04, "C15": 0.94, "O16": -1.1, "C17": 0.95, "O18": -1.1}, "work_function_eV": {"clean": 5.75, "with_it": 4.92}, "d_band_centre_of_the_bonded_atoms_when_clean_eV": -2.13, "largest_move_of_a_slab_atom_Å": 0.16, "wavenumbers_cm-1": "93i 36 49 52 63 74 80 88 117 135 144 175 187 196 264 289 298 342 369 406 409 466 484 494 500 507 520 548 648 656 807 949 983 990 994 1004 1235 1284 1335 1348 1355 1395 1415 1422 1444 1459 1964 2008 2953 2968 3028 3034 3058 3081", "structure_Å": "Ir1 0.00 0.00 2.19; C2 -3.35 -1.56 4.19; H3 -4.37 -1.19 4.35; H4 -2.65 -0.97 4.80; H5 -3.29 -2.61 4.52; C6 -3.05 -1.44 2.72; O7 -4.03 -0.94 2.08; C8 -1.83 -1.84 2.04; C9 -0.81 -2.62 2.72; C10 -0.67 -2.86 4.21; H11 -1.36 -3.66 4.52; H12 -0.86 -1.97 4.81; H13 0.35 -3.21 4.38; O14 0.03 -3.33 2.06; C15 -1.05 1.02 3.35; O16 -1.66 1.70 4.07; C17 1.57 0.20 3.18; O18 2.55 0.34 3.78; Ir(s) 1.39 -0.94 0.06; Ir(s) -0.01 1.47 0.01; Ir(s) -1.42 -0.99 0.15; Ir(s) -4.13 -0.92 0.03; Ir(s) 0.02 -3.34 0.03"}}, "notes": ["Whatever has over nine atoms other than H is in a wider cell than the rest. Each energy is taken against its own cell's clean slab."], "run_times": ["a search for a fragment's poses with the learned potential PET-MAD (168 atoms): 1,337 s on 16 vCPUs (AMD EPYC).", "a search for a step's saddles with the learned potential PET-MAD (168 atoms): 1,521 s on 16 vCPUs (AMD EPYC).", "rev-vdW-DF2 search for a saddle and its ends in our DFT code, with the learned potential PET-MAD choosing the steps, 2 runs (168 atoms): 1,649 to 6,300 s each on 16 vCPUs (AMD EPYC).", "rev-vdW-DF2 relaxation of a slab in our DFT code (150 atoms): 177 s on 16 vCPUs (AMD EPYC).", "a run of our DFT code that needed more memory, 2 runs (150 to 168 atoms): 260 to 267 s each on 16 vCPUs (AMD EPYC).", "rev-vdW-DF2 single point on a slab in our DFT code, with a search for lower electronic states, 2 runs (150 to 168 atoms): 962 to 1,047 s each on 32 vCPUs (AMD EPYC).", "r²SCAN+rVV10 single point on a slab in our DFT code, with a search for lower electronic states, 2 runs (150 to 168 atoms): 475 to 871 s each on 16 vCPUs (AMD EPYC).", "optB88-vdW single point on a slab in our DFT code, with a search for lower electronic states, 2 runs (150 to 168 atoms): 189 to 374 s each on 16 vCPUs (AMD EPYC).", "RPBE single point on a slab in our DFT code, with a search for lower electronic states, 2 runs (150 to 168 atoms): 123 to 275 s each on 16 vCPUs (AMD EPYC).", "rev-vdW-DF2 single point on a slab in our DFT code, with a search for lower electronic states (150 atoms): 111 s on 16 vCPUs (AMD EPYC).", "searches for saddles and their ends with a learned potential, and not DFT (168 atoms): 12 s on one shared H100.", "rev-vdW-DF2 force constants of an adsorbate by finite differences in our DFT code, 3 runs (168 atoms): 2,150 to 2,919 s each on 16 vCPUs (AMD EPYC)."]}